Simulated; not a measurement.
{"formula": "MgGaAlS4", "space_group": "I-4", "property": "Bader charges", "method": {"name": "r²SCAN, with Bader's analysis of the density", "program": "our DFT code", "known_error": "In our tests on over 100 crystals, our DFT code's and VASP's mean charges of an element differed by 0.01 e in the median, and by about 0.3 e at most, in perchlorates, where our DFT code's match a calculation with all the electrons."}, "notes": ["A Bader charge is not an oxidation state: in a salt it's usually smaller, and in an alloy it also counts how the atoms share the space.", "Our own script averages the atoms' charges, and gives any maximum of the density on a bond between two like atoms of a non-metal or metalloid to those atoms.", "The remaining notes are on the crystal's structure and ground state.", "The gap in r²SCAN is typically 20 to 30% too narrow, by our tests."], "values": {"mean_charges_e": {"Mg": 1.68, "Ga": 1.34, "Al": 2.34, "S": -1.34}, "mean_basin_volumes_Å3": {"Mg": 6.4, "Ga": 12.5, "Al": 5.2, "S": 32.7}}, "structure": {"cell": {"a": 5.52, "c": 10.179}, "sites": [["Mg", "2a", 0, 0, 0], ["Ga", "2b", 0, 0, 0.5], ["Al", "2c", 0, 0.5, 0.25], ["S", "8g", 0.2314, 0.242, 0.3676]], "relaxed_in": "r²SCAN", "starting_structure": "a calculated one, made by putting other elements into a structure from the Materials Project or the Crystallography Open Database and relaxing it with the learned potential PET-OMat"}, "ground_state": {"method": "r²SCAN", "program": "our DFT code", "energy_above_hull_meV_per_atom": 8, "magnetic_order": "none"}, "run_times": {"this_property": ["Our DFT code, r²SCAN single point with Bader charges (7 atoms, 245 k-points): 11 s on 4 vCPUs (AMD EPYC)."]}}